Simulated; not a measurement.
{"formula": "Bi(BF4)3", "space_group": "P6_3/m", "property": "relaxed structure and formation energy", "method": {"name": "r²SCAN", "program": "dft", "known_error": "On oxides and halides in our tests, it missed measured formation enthalpies by 0.07 eV per atom and volumes by 1% on average. Its competing phases and elements may have used any of our builds. Put on one zero, their energies agreed within 0.13 meV per atom in nine of ten, but about one magnetic run in fifty ended in another state."}, "notes": ["A learned potential took the relaxation's first steps, and DFT finished it. No distortion of lower symmetry was looked for, except any that an order of spins or orbitals brings, so the crystal may be unstable against one.", "The values with spin–orbit coupling rest on a further run, with no atom moved. All the others leave it out. In our tests on four compounds of Pb, formation energies lay 0.12 eV per atom below measured enthalpies on average without the coupling, and 0.03 below with it.", "The hull is built from a list of measured and predicted phases of these elements, in the same method. Most of those were relaxed by a learned potential and then loosely by DFT, which in a few left the potential's cell as it was.", "Without spin–orbit coupling, which lowers free atoms of Tl, Pb, Bi and Po, the cohesive energy is too high.", "A label such as F1 counts that element's sites, in the structure's order.", "The formation energy is relative to rhombohedral Bi, α-rhombohedral B and F₂ molecules.", "Our list of phases has no other structure of this formula, so none was compared.", "Without spin–orbit coupling, the gap in r²SCAN of a compound of Pb, Bi or Po can be far wider than the real one, as it is in PbTe and Bi₂Te₃.", "With spin–orbit coupling a gap in r²SCAN is usually too narrow, so it needn't be nearer the real one than the gap without."], "values": {"formation_energy_eV_per_atom": -2.934, "energy_above_hull_meV_per_atom": 0, "cohesive_energy_eV_per_atom": 4.9, "band_gap_eV": 6.76, "gap_is_direct": false, "least_direct_gap_eV": 6.88, "density_g_per_cm3": 3.91, "volume_Å3_per_atom": 12.47, "magnetic_order": "none", "formation_energy_with_spin_orbit_eV_per_atom": -2.892, "band_gap_with_spin_orbit_eV": 5.14, "least_direct_gap_with_spin_orbit_eV": 5.26, "dimensions_of_bonding": 3, "is_polar": false, "nearest_neighbours_Å": {"B–F": 1.33, "Bi–F": 2.39}, "neighbours": {"Bi": "9 F (6 at 2.39 and 3 at 2.42 Å) [BiF₉ tricapped trigonal prism]", "B": "4 F (1 at 1.33 and 3 at 1.43 Å)", "F1": "1 B at 1.43 Å and 1 Bi at 2.42 Å (B–F–Bi 137°)", "F2": "1 B at 1.33 Å", "F3": "1 B at 1.43 Å and 1 Bi at 2.39 Å (B–F–Bi 153°)"}, "lowest_mixture_of_other_formulas": [{"formula": "BF3", "space_group": "P2_1/c", "share_of_atoms": 0.75, "formation_energy_eV_per_atom": -2.998, "structure_is_from": "the Materials Project"}, {"formula": "BiF3", "space_group": "Pnma", "share_of_atoms": 0.25, "formation_energy_eV_per_atom": -2.612, "structure_is_from": "the Materials Project"}], "energy_above_that_mixture_meV_per_atom": -33}, "structure": {"cell": {"a": 8.947, "c": 5.754}, "sites": [["Bi", "2c", "1/3", "2/3", 0.25], ["B", "6h", 0.3836, 0.0923, 0.25], ["F", "6h", 0.0245, 0.4738, 0.25], ["F", "6h", 0.2123, 0.0115, 0.25], ["F", "12i", 0.2018, 0.7456, 0.5515]], "relaxed_in": "r²SCAN", "before_relaxation": {"source": "a guess, made by putting other elements into another crystal's structure, and relaxing or resizing it with learned potentials", "space_group": "P6_3/m", "cell": {"a": 9.121, "c": 5.725}, "sites": [["Bi", "2c", "1/3", "2/3", 0.25], ["B", "6h", 0.3886, 0.0907, 0.25], ["F", "6h", 0.0243, 0.4759, 0.25], ["F", "6h", 0.2205, 0.0119, 0.25], ["F", "12i", 0.1995, 0.7397, 0.5506]]}}, "notes_on_the_results": {"notes": ["Through its 9 F, Bi shares corners with 9 B. Through its 4 F, B shares corners with 3 Bi.", "The relaxed crystal is itself among the listed phases, one built by analogy with a form of CeB₃F₁₂.", "No moments survive from a start with parallel spins.", "The band gap is indirect, from H to K. The least direct gap lies at K."]}, "run_times": {"relaxation_and_ground_state": ["The learned potential PET-MAD, first guess at the structure, which DFT may not use (32 atoms): 16 s on 4 vCPUs (Intel Xeon).", "r²SCAN single point, 2 runs (32 atoms, 36 k-points): 13 s and 25 s (spin-polarised) on 4 vCPUs (AMD EPYC).", "r²SCAN single point (32 atoms, 175 k-points): 11 s on 16 vCPUs (AMD EPYC).", "r²SCAN relaxation (32 atoms, 36 k-points, 7 steps): 13 s on 16 vCPUs (AMD EPYC).", "r²SCAN single point with band energies, 3 runs (32 atoms, 36 k-points): from 8 s (bands at 35 k-points) to 14 s (bands at 53 k-points) on 16 vCPUs (AMD EPYC), summing to 33 s.", "r²SCAN+SOC single point with band energies, 2 runs (32 atoms, 36 k-points): 17 s (with a search for the band edges over many further k-points) and 32 s (bands at 10 k-points) on 16 vCPUs (AMD EPYC).", "Together these used 32 vCPU-minutes."]}}